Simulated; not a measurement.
{"layers_of": "Cp", "formula": "C5H5", "series": "Only the coverage changes.", "abbreviations": {"Cp": "cyclopentadienyl, C5H5"}, "face": "ScSi(010)", "about": "Part of a network of reactions for the thermal atomic layer deposition of ScSi on itself. The slab was cut from the crystal at rev-vdW-DF2's lattice (a = 3.975, b = 9.870, c = 3.658 Å), and is 7.6 Å thick, with its lowest 50% of atoms held and Sc and Si outermost. In rev-vdW-DF2 it had the lowest surface energy of 26 endings of 9 low-index faces that aren't polar, each in its smallest cell, at chemical potentials midway between those of the film's equilibria with its two neighbouring solids. In rev-vdW-DF2's tests of this slab with Cl, CO and an adatom, a finer k-mesh than the energies' moved an energy of adsorption by up to 0.01 eV (0.6%), a wider cell (where the site was the same) by 0.007 eV (0.3%), and more held layers by 0.02 eV (1.1%), where the percentages are of those energies' mean size. Its low work function can bring the program's warning of density in the vacuum, but 7.5 Å more vacuum moved the energies of HN(CH₃)₂, CH₃ and Br by at most 0.001 eV (0.1% of their binding).", "method": "Plane-wave PAW DFT in our DFT code. rev-vdW-DF2 made the structures and vibrations, from starts that learned potentials proposed, and r²SCAN+rVV10, optB88-vdW and RPBE are single points on those structures. optB88-vdW is close kin to rev-vdW-DF2, so their agreement shows little. RPBE has no dispersion, so it binds large fragments too weakly, to the slab and to each other. A star marks what is adsorbed. Energies are electronic, with no zero-point energy unless they say so. PET-MAD ran with D3 dispersion. The slab is Sc32Si32, with its lowest 32 atoms held, in a cell of 1.16 nm² by 27.5 Å, with a dipole correction. Its k-mesh is 2×2 shifted for structures and 3×3 for energies, which are extrapolated from a Gaussian smearing of 0.2 eV. Each energy had a search for lower electronic states. rev-vdW-DF2's also tested for a magnet, and the other methods have spin only where it found one. Each layer is the lowest that was found with every copy whole and touching the slab, and with no atom of the slab over about 1.8 Å from its site. It has to repeat with the cell, so an order that doesn't fit is missed. Copies may not come within bonding distance, of about 1.25 single bonds, except by metal, Si or B atoms, or as bare P. Nothing here tests a layer against breaking up, or against a compound of the film. The cell holds only a few copies, and some counts can't pack evenly in it. So where the binding jumps, and by how much, depends on the cell as well as on the ligand. ", "known_errors": ["Against 9 binding energies of H, O and small molecules on Ru, Rh and Ir, derived from measurements, the mean absolute error was 0.33 eV (29% of the mean size) in rev-vdW-DF2, 0.49 (43%) in r²SCAN+rVV10, 0.33 (29%) in optB88-vdW and 0.29 (25%) in RPBE. In rev-vdW-DF2, all of them were too strong. RPBE's error is mostly that of NH₃ and two alkanes, which it binds too weakly or not at all. In rev-vdW-DF2, 7 differences between them of over 0.2 eV (0.61 on average) were 25% off, and 100% had the right sign. So rev-vdW-DF2 missed our pass mark (0.2 eV and 25%, with differences under 50% off and 85% right in sign). Trends between faces are barely tested. No measured case had a halogen, a precursor or a large ligand, or was on Mo or a compound.", "Against the 7 densest layers seen in vacuum on Ru and Rh, the mean absolute error was 0.10 of a layer (17% of the mean size) in rev-vdW-DF2, 0.14 (23%) in r²SCAN+rVV10, 0.10 (17%) in optB88-vdW and 0.08 (14%) in RPBE. Ours end where one more molecule binds by under 30 kT, partly at assumed temperatures, and Cl's and Br's were 56% and 31% too dense in rev-vdW-DF2, though slow sticking may limit the measured ones. Against 2 measured falls of binding with coverage on Ru, the mean absolute error was 0.18 eV (41% of the mean size) in rev-vdW-DF2, 0.15 (34%) in r²SCAN+rVV10, 0.18 (40%) in optB88-vdW and 0.07 (16%) in RPBE. So rev-vdW-DF2 met our pass mark (20% in the layers, and 0.2 eV and 50% in the falls). No measured case was of a large ligand, or on Mo or a compound.", "For 42 random fragments and faces, a search twice as long from another seed differed by 0.010 eV a copy on average over 216 counts (4% of their mean change with coverage), and 0.24 at worst, where no atom of the slab had moved by over 0.8 Å. Where one had, it was 0.037 eV a copy on average over 69 counts (11% of their mean change with coverage), and 0.23 at worst.", "In 54 random cases with no spin in the narrower cells, VASP's r²SCAN+rVV10 gave the changes in a copy's mean energy with coverage within 0.011 eV of this program's on average (2.4% of their mean size), and 0.05 eV at worst."], "search": "At each count the learned potential PET-MAD began 64 to 96 relaxations, of ordered and random arrangements and of changes to the lowest. Another learned potential also ranked the lowest, with short anneals. DFT relaxed up to 5 of each count, and a lower one may exist.", "reaction": "5 CH4(g) → (Cp)* + 7.5 H2(g)", "how_to_read": "A further copy's energy is the mean for those added since the row before. Structures have z from the clean slab's highest atom, and leave out H. Distances between copies leave out H.", "clean_face_in_rev-vdW-DF2": {"sides_Å": [[10.8, 0.0], [-0.9, 10.77]], "repeats_of_its_smallest_cell": 8, "work_function_eV": 2.93, "highest_atoms_Å": "Si 6.81 7.40 -2.08; Si 1.41 7.40 -2.08; Si 4.34 4.71 -2.08; Si 7.26 2.02 -2.08; Si 9.74 4.71 -2.08; Si 1.86 2.02 -2.08; Si 3.89 10.10 -2.08; Si 9.29 10.10 -2.08; Si 5.58 6.06 -0.42; Si 0.17 6.06 -0.42; Si 3.10 3.37 -0.42; Si 6.02 0.67 -0.42; Si 8.50 3.37 -0.42; Si 0.62 0.67 -0.42; Si 2.65 8.75 -0.42; Si 8.05 8.75 -0.42; Sc 8.28 6.06 0.00; Sc 2.87 6.06 0.00; Sc 5.80 3.37 0.00; Sc 8.72 0.67 0.00; Sc 0.40 3.37 0.00; Sc 3.32 0.67 0.00; Sc 5.35 8.75 0.00; Sc -0.05 8.75 0.00"}, "layers": [{"copies": 1, "per_nm²": 0.9, "each_further_copy_eV": {"rev-vdW-DF2": 3.97, "r²SCAN+rVV10": 4.65, "optB88-vdW": 3.87, "RPBE": 5.32, "range": "1.45 eV, 33% of their mean size (0.78 eV without RPBE)", "signs": "agree"}, "in_rev-vdW-DF2": {"copies_by_their_bonds": {"C to 1 Sc (×5)": 1}, "bonds_to_the_slab_Å": {"C–Sc": "2.51 to 2.57"}, "mean_bader_charge_e": -0.72, "work_function_eV": 3.23, "largest_move_of_a_slab_atom_Å": 0.38, "structure_Å": "C 1.75 5.80 2.66; C 2.86 4.92 2.68; C 4.04 5.70 2.62; C 3.66 7.06 2.55; C 2.24 7.13 2.58"}}, {"copies": 2, "per_nm²": 1.7, "each_further_copy_eV": {"rev-vdW-DF2": 3.98, "r²SCAN+rVV10": 4.65, "optB88-vdW": 3.86, "RPBE": 5.36, "range": "1.50 eV, 34% of their mean size (0.79 eV without RPBE)", "signs": "agree"}, "mean_of_all_copies_eV": {"rev-vdW-DF2": 3.98, "r²SCAN+rVV10": 4.65, "optB88-vdW": 3.86, "RPBE": 5.34}, "in_rev-vdW-DF2": {"copies_by_their_bonds": {"C to 1 Sc (×5)": 2}, "bonds_to_the_slab_Å": {"C–Sc": "2.51 to 2.57"}, "to_the_nearest_other_copy_Å": "4.90", "mean_bader_charge_e": -0.71, "work_function_eV": 3.48, "largest_move_of_a_slab_atom_Å": 0.39, "structure_Å": "C 1.52 3.51 2.69; C 0.91 2.24 2.61; C -0.50 2.43 2.55; C -0.75 3.83 2.60; C 0.50 4.49 2.68; C 5.16 9.91 2.68; C 4.19 8.89 2.67; C 4.86 7.64 2.60; C 6.26 7.89 2.56; C 6.44 9.30 2.61"}}, {"copies": 3, "per_nm²": 2.6, "each_further_copy_eV": {"rev-vdW-DF2": 4.29, "r²SCAN+rVV10": 4.94, "optB88-vdW": 4.12, "RPBE": 6.25, "range": "2.13 eV, 43% of their mean size (0.82 eV without RPBE)", "signs": "agree"}, "mean_of_all_copies_eV": {"rev-vdW-DF2": 4.08, "r²SCAN+rVV10": 4.75, "optB88-vdW": 3.95, "RPBE": 5.64}, "in_rev-vdW-DF2": {"copies_by_their_bonds": {"C to 1 Sc (×5)": 2, "C to 1 Sc (×2)": 1}, "bonds_to_the_slab_Å": {"C–Sc": "2.50 to 2.72"}, "to_the_nearest_other_copy_Å": "3.29 to 3.62", "mean_bader_charge_e": -0.71, "work_function_eV": 3.63, "largest_move_of_a_slab_atom_Å": 0.42, "structure_Å": "C 6.98 6.62 2.58; C 7.37 5.25 2.60; C 8.78 5.20 2.70; C 9.26 6.53 2.73; C 8.15 7.40 2.65; C 7.39 0.30 2.39; C 6.98 1.66 2.41; C 5.56 1.69 2.46; C 5.09 0.35 2.48; C 6.21 -0.51 2.43; C 1.54 5.39 2.53; C 1.94 6.76 2.60; C 3.34 6.79 2.72; C 3.82 5.45 2.72; C 2.70 4.60 2.61"}}, {"copies": 4, "per_nm²": 3.4, "each_further_copy_eV": {"rev-vdW-DF2": 4.42, "r²SCAN+rVV10": 5.0, "optB88-vdW": 4.28, "RPBE": 6.31, "range": "2.03 eV, 41% of their mean size (0.72 eV without RPBE)", "signs": "agree"}, "mean_of_all_copies_eV": {"rev-vdW-DF2": 4.17, "r²SCAN+rVV10": 4.81, "optB88-vdW": 4.03, "RPBE": 5.81}, "in_rev-vdW-DF2": {"copies_by_their_bonds": {"C to 1 Sc (×5)": 4}, "bonds_to_the_slab_Å": {"C–Sc": "2.53 to 2.59"}, "to_the_nearest_other_copy_Å": "3.32", "mean_bader_charge_e": -0.68, "work_function_eV": 3.81, "largest_move_of_a_slab_atom_Å": 0.42, "structure_Å": "C 4.52 9.60 2.64; C 3.89 8.35 2.47; C 4.89 7.35 2.48; C 6.14 7.98 2.66; C 5.91 9.37 2.77; C 1.23 2.50 2.64; C -0.17 2.73 2.77; C -0.39 4.13 2.66; C 0.86 4.76 2.48; C 1.85 3.76 2.47; C -1.51 9.01 2.53; C -0.59 10.07 2.55; C 0.71 9.53 2.72; C 0.58 8.13 2.83; C -0.79 7.80 2.69; C 5.17 3.98 2.83; C 5.04 2.57 2.72; C 6.34 2.04 2.54; C 7.25 3.10 2.53; C 6.54 4.31 2.69"}}, {"copies": 5, "per_nm²": 4.3, "each_further_copy_eV": {"rev-vdW-DF2": 6.78, "r²SCAN+rVV10": 7.51, "optB88-vdW": 6.62, "RPBE": 8.71, "range": "2.09 eV, 28% of their mean size (0.89 eV without RPBE)", "signs": "agree"}, "mean_of_all_copies_eV": {"rev-vdW-DF2": 4.69, "r²SCAN+rVV10": 5.35, "optB88-vdW": 4.55, "RPBE": 6.39}, "in_rev-vdW-DF2": {"copies_by_their_bonds": {"C to 1 Sc (×2)": 2, "C to 1 Sc (×5)": 2, "C to 1 Sc (×2); H to 1 Sc (×2)": 1}, "bonds_to_the_slab_Å": {"C–Sc": "2.45 to 2.69", "H–Sc": "2.26 to 2.27"}, "to_the_nearest_other_copy_Å": "3.06 to 3.11", "mean_bader_charge_e": -0.66, "work_function_eV": 4.35, "largest_move_of_a_slab_atom_Å": 0.39, "structure_Å": "C 11.56 5.41 2.39; C 10.14 5.30 2.36; C 9.61 6.61 2.31; C 10.68 7.53 2.29; C 11.90 6.79 2.33; C 5.93 10.09 2.40; C 6.83 9.00 2.53; C 6.06 7.83 2.71; C 4.69 8.20 2.71; C 4.61 9.60 2.52; C 3.21 -0.22 4.69; C 3.47 1.01 4.06; C 2.86 0.98 2.77; C 2.19 -0.28 2.64; C 2.44 -1.02 3.83; C 6.78 4.54 2.36; C 7.03 3.15 2.53; C 5.79 2.51 2.69; C 4.77 3.50 2.66; C 5.38 4.75 2.47; C 9.62 1.91 4.54; C 10.55 2.62 3.76; C 10.65 2.00 2.49; C 9.77 0.84 2.52; C 9.17 0.81 3.81"}}, {"copies": 6, "per_nm²": 5.2, "each_further_copy_eV": {"rev-vdW-DF2": 6.56, "r²SCAN+rVV10": 7.26, "optB88-vdW": 6.4, "RPBE": 8.72, "range": "2.32 eV, 32% of their mean size (0.86 eV without RPBE)", "signs": "agree"}, "mean_of_all_copies_eV": {"rev-vdW-DF2": 5.0, "r²SCAN+rVV10": 5.67, "optB88-vdW": 4.86, "RPBE": 6.78}, "in_rev-vdW-DF2": {"copies_by_their_bonds": {"C to 1 Sc (×2); H to 1 Sc": 3, "C to 1 Sc (×5)": 2, "C to 1 Sc; C to 2 Sc; H to 1 Sc": 1}, "bonds_to_the_slab_Å": {"C–Sc": "2.41 to 2.81", "H–Sc": "2.19 to 2.26"}, "to_the_nearest_other_copy_Å": "2.98 to 3.08", "mean_bader_charge_e": -0.62, "work_function_eV": 4.53, "largest_move_of_a_slab_atom_Å": 0.34, "structure_Å": "C 9.97 8.51 2.60; C 10.70 8.49 3.82; C 10.44 7.28 4.47; C 9.51 6.55 3.72; C 9.19 7.29 2.55; C 6.68 11.04 3.70; C 5.74 10.31 4.45; C 5.48 9.11 3.79; C 6.21 9.08 2.58; C 7.00 10.30 2.53; C 9.90 2.06 2.42; C 10.36 3.42 2.66; C 11.06 3.44 3.88; C 11.08 2.13 4.40; C 10.38 1.29 3.54; C 4.61 0.82 2.39; C 3.80 -0.33 2.44; C 2.44 0.09 2.37; C 2.42 1.50 2.29; C 3.76 1.95 2.30; C 1.65 5.99 2.41; C 2.40 7.17 2.37; C 3.78 6.81 2.30; C 3.86 5.40 2.30; C 2.54 4.90 2.37; C 6.71 5.53 3.54; C 7.18 4.76 2.42; C 6.70 3.41 2.64; C 6.00 3.39 3.86; C 5.99 4.70 4.39"}}], "denser_layers": "With 7 copies PET-MAD's relaxations left no such layer: two copies came within bonding distance (27 starts); a copy rose out of contact with the slab (5 starts). DFT didn't try that count. So the last row is where the search ended, and a real layer may saturate before or after it.", "whether_the_methods_agree_on_further_copies": {"margin_eV": 0.05, "on_each_member's_sign": {"agree": 6, "disagree": 0}, "on_each_pair's_order": {"agree": 13, "disagree": 0, "too_close_to_tell": 2}}, "run_times": ["a search for a fragment's layers with the learned potential PET-MAD (144 atoms): 3,615 s on 16 vCPUs (Intel Xeon).", "anneals by molecular dynamics, and relaxations with a learned potential, and not DFT, 6 runs (74 to 124 atoms): 88 to 125 s each on one shared H100.", "relaxations with a learned potential, and not DFT, 6 runs (74 to 124 atoms): 1 to 2 s each on one shared H100.", "rev-vdW-DF2 relaxation of a slab in our DFT code, 27 runs (64 to 124 atoms): 44 to 816 s each on 16 vCPUs (AMD EPYC, Intel Xeon).", "rev-vdW-DF2 single point on a slab in our DFT code, with a search for lower electronic states, 8 runs (64 to 124 atoms): 44 to 1,267 s each on 16 vCPUs (AMD EPYC, Intel Xeon).", "r²SCAN+rVV10 single point on a slab in our DFT code, with a search for lower electronic states, 7 runs (64 to 124 atoms): 109 to 507 s each on 16 vCPUs (AMD EPYC, Intel Xeon).", "optB88-vdW single point on a slab in our DFT code, with a search for lower electronic states, 7 runs (64 to 124 atoms): 54 to 126 s each on 16 vCPUs (AMD EPYC, Intel Xeon).", "RPBE single point on a slab in our DFT code, with a search for lower electronic states, 7 runs (64 to 124 atoms): 27 to 123 s each on 16 vCPUs (AMD EPYC, Intel Xeon)."]}